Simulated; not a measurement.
{"formula": "FeCl2", "space_group": "C2/m", "property": "electric field gradients and quadrupole couplings", "method": {"name": "r²SCAN+U+rVV10 (U = 2.5 eV on Fe)", "program": "dft", "known_error": "In our tests on 74 crystals, none a known magnet or with a U, 83 quadrupole couplings lay typically 10% from the measured ones, but small ones can be far off, and in four salts with nearly degenerate d orbitals Fe's Mössbauer splittings were mostly 1.6 to 3 times too large."}, "notes": ["The gradients are for atoms at rest. Vzz is the tensor's principal value of largest size. A coupling is the size of eQVzz/h, for the isotope's tabulated quadrupole moment Q (Stone, IAEA, INDC(NDS)-0833, 2021).", "The gradients are those of the magnetic state, whose order, uneven filling of the orbitals or slight distortion can give a site a gradient or an asymmetry that the structure's symmetry forbids. Where it makes a site's atoms differ, the largest is given. An NQR line leaves out the hyperfine field of that order, which would split it.", "The remaining notes are on the crystal's structure and ground state.", "In our tests on five chlorides and bromides, the gap in r²SCAN with a U was up to 1.5 eV too narrow.", "r²SCAN+U+rVV10 can choose the wrong magnetic order, or give one to a crystal that really has none.", "With a U, an order of the d orbitals can distort a crystal far more than it really does."], "caution": "The crystal's structure or ground state is in some doubt; see the notes after the results.", "values": {"sites": {"Fe": {"Vzz_1e21_V_per_m2": 20.3, "asymmetry": 0.1}, "Cl": {"Vzz_1e21_V_per_m2": -2.56, "asymmetry": 0.21, "Vzz_axis": "at 65° to its shortest bond (to Fe)", "isotope": "35Cl", "quadrupole_coupling_size_MHz": 5.06, "highest_NQR_line_MHz": 2.55}}}, "structure": {"cell": {"a": 6.283, "b": 3.543, "c": 6.211, "beta": 110.33}, "sites": [["Fe", "2a", 0, 0, 0], ["Cl", "4i", 0.2529, 0, 0.7629]], "relaxed_in": "r²SCAN+U+rVV10 (U = 2.5 eV on Fe)", "starting_structure": "a calculated one from the Materials Project"}, "ground_state": {"method": "r²SCAN+U+rVV10", "program": "dft", "energy_above_hull_meV_per_atom": 0, "magnetic_order": "antiferromagnetic"}, "notes_on_the_results": {"notes": ["By Löwdin's projections, Cl's p orbital along the axis of Vzz holds 1.89 electrons, and the two across it 1.85 each on average. These counts move charge from anions to cations, so they compare only between sites with like neighbours, and to about 0.03 electron. In our tests an imbalance of under 0.2 electron followed the gradient poorly.", "The remaining notes are on the crystal's structure and ground state.", "The crystal's relaxation began in space group R-3m with 3 atoms in the primitive cell, and didn't keep that symmetry.", "Learned potentials relaxed some other structures of this formula and put them higher, and DFT didn't calculate them, so one may still be lower.", "The electrons with a U may settle in several states, and this is the lowest that a search found in this cell."]}, "run_times": {"this_property": ["r²SCAN+U+rVV10 single point with electric field gradients (6 atoms, 324 k-points, spin-polarised): 12 s on 16 vCPUs (AMD EPYC).", "r²SCAN+U+rVV10 single point (6 atoms, 324 k-points, spin-polarised): 11 s on 16 vCPUs (AMD EPYC).", "Together these used 6.1 vCPU-minutes."]}}